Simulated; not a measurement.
{"series": "NH* → H* + N*, on the clean faces of conductors", "what_changes": "the face", "about": "These values are gathered from the members' own records, and the series may have further members that aren't given here. A pair of members is compared in the methods that have both. The methods disagree on it if two put it in opposite orders, each by more than any stated margin, and it's otherwise too close to tell if one is within that margin. Signs are counted likewise. A percentage is null where the mean size is within the margin. Agreement between methods doesn't show that they're right.", "quantities": [{"quantity": "the reaction's energy, in eV", "methods_and_checks": ["Plane-wave PAW DFT. rev-vdW-DF2 made the structures and vibrations, from starts that learned potentials proposed, and r²SCAN+rVV10, optB88-vdW and RPBE are single points on those structures. optB88-vdW is close kin to rev-vdW-DF2, so their agreement shows little, and RPBE has no dispersion, so it binds large fragments too weakly. A star marks what is adsorbed. Each fragment is alone in its cell on a clean face, where a film that grows is crowded and rough. Energies are electronic, with no zero-point energy unless they say so. Against 9 binding energies of H, O and small molecules on Ru, Rh and Ir, derived from measurements, the mean absolute error was 0.33 eV (29% of the mean size) in rev-vdW-DF2, 0.49 (43%) in r²SCAN+rVV10, 0.33 (29%) in optB88-vdW and 0.29 (25%) in RPBE. In rev-vdW-DF2, all of them were too strong. RPBE's error is mostly that of NH₃ and two alkanes, which it binds too weakly or not at all. In rev-vdW-DF2, 7 differences between them of over 0.2 eV (0.61 on average) were 25% off, and 100% had the right sign. So rev-vdW-DF2 missed our pass mark (0.2 eV and 25%, with differences under 50% off and 85% right in sign). Trends between faces are barely tested. No measured case had a halogen, a precursor or a large ligand, or was on Mo or a compound."], "members": [{"member": "Al₃Sc(111)", "rev-vdW-DF2": 0.4, "r²SCAN+rVV10": 0.48, "optB88-vdW": 0.32, "RPBE": 0.51}, {"member": "Al₃Ta(110)", "rev-vdW-DF2": 0.96, "r²SCAN+rVV10": 1.1, "optB88-vdW": 0.91, "RPBE": 0.99}, {"member": "Al₃Ti(110)", "rev-vdW-DF2": 0.41, "r²SCAN+rVV10": 0.5, "optB88-vdW": 0.37, "RPBE": 0.56}, {"member": "C49-TiSi₂(021)", "rev-vdW-DF2": -0.05, "r²SCAN+rVV10": -0.13, "optB88-vdW": -0.07, "RPBE": 0.02}, {"member": "C54-TiSi₂(111)", "rev-vdW-DF2": -0.17, "r²SCAN+rVV10": -0.13, "optB88-vdW": -0.2, "RPBE": -0.04}, {"member": "C54-TiSi₂(131)", "rev-vdW-DF2": 0.24, "r²SCAN+rVV10": 0.31, "optB88-vdW": 0.21, "RPBE": 0.31}, {"member": "Co(0001)", "rev-vdW-DF2": 0.06, "r²SCAN+rVV10": 0.38, "optB88-vdW": 0.1, "RPBE": 0.2}, {"member": "CoAl(110)", "rev-vdW-DF2": -0.18, "r²SCAN+rVV10": -0.3, "optB88-vdW": -0.12, "RPBE": -0.02}, {"member": "CoSi(100)", "note": "N* has a moment, but r²SCAN+rVV10 would make the whole slab a magnet. So that method ran without spin, and its energy includes rev-vdW-DF2's change with spin, of -0.01 eV.", "rev-vdW-DF2": 0.68, "r²SCAN+rVV10": 0.58, "optB88-vdW": 0.68, "RPBE": 0.69}, {"member": "CoSi₂(110)", "rev-vdW-DF2": 0.9, "r²SCAN+rVV10": 0.8, "optB88-vdW": 0.88, "RPBE": 1.04}, {"member": "CoSi₂(111)", "note": "N* moves an atom of the slab by 0.81 Å, so it doesn't simply lie on the face as that was cut.", "rev-vdW-DF2": 0.59, "r²SCAN+rVV10": 0.35, "optB88-vdW": 0.64, "RPBE": 0.84}, {"member": "CsCl-type RuSi(110)", "rev-vdW-DF2": 0.61, "r²SCAN+rVV10": 0.67, "optB88-vdW": 0.62, "RPBE": 0.66}, {"member": "Cu(111)", "rev-vdW-DF2": 1.24, "r²SCAN+rVV10": 1.18, "optB88-vdW": 1.27, "RPBE": 1.27}, {"member": "D0₂₃-ZrAl₃(110)", "rev-vdW-DF2": 0.23, "r²SCAN+rVV10": 0.25, "optB88-vdW": 0.18, "RPBE": 0.3}, {"member": "HfN(100)", "rev-vdW-DF2": 0.97, "r²SCAN+rVV10": 0.78, "optB88-vdW": 0.86, "RPBE": 1.05}, {"member": "HfSi(210)", "rev-vdW-DF2": 0.38, "r²SCAN+rVV10": 0.43, "optB88-vdW": 0.36, "RPBE": 0.45}, {"member": "Ir(100)", "rev-vdW-DF2": 0.27, "r²SCAN+rVV10": 0.26, "optB88-vdW": 0.3, "RPBE": 0.26}, {"member": "Ir(111)", "rev-vdW-DF2": 0.21, "r²SCAN+rVV10": 0.14, "optB88-vdW": 0.23, "RPBE": 0.23}, {"member": "Ir(211)", "rev-vdW-DF2": -0.14, "r²SCAN+rVV10": -0.24, "optB88-vdW": -0.11, "RPBE": -0.13}, {"member": "IrAl(110)", "rev-vdW-DF2": 0.4, "r²SCAN+rVV10": 0.35, "optB88-vdW": 0.41, "RPBE": 0.49}, {"member": "IrSi(011)", "rev-vdW-DF2": 0.69, "r²SCAN+rVV10": 0.78, "optB88-vdW": 0.67, "RPBE": 0.77}, {"member": "MnP-type RhSi(011)", "rev-vdW-DF2": 0.6, "r²SCAN+rVV10": 0.65, "optB88-vdW": 0.54, "RPBE": 0.57}, {"member": "Mo(110)", "rev-vdW-DF2": -0.2, "r²SCAN+rVV10": -0.25, "optB88-vdW": -0.2, "RPBE": -0.2}, {"member": "Mo(111)", "rev-vdW-DF2": -0.36, "r²SCAN+rVV10": -0.41, "optB88-vdW": -0.37, "RPBE": -0.4}, {"member": "Mo(321)", "rev-vdW-DF2": -0.26, "r²SCAN+rVV10": -0.31, "optB88-vdW": -0.27, "RPBE": -0.29}, {"member": "Mo₃Si(110)", "rev-vdW-DF2": 0.76, "r²SCAN+rVV10": 0.81, "optB88-vdW": 0.79, "RPBE": 0.8}, {"member": "Mo₅Si₃(110)", "rev-vdW-DF2": 0.24, "r²SCAN+rVV10": 0.24, "optB88-vdW": 0.22, "RPBE": 0.23}, {"member": "NbSi₂(10-12)", "note": "NH* moves an atom of the slab by 0.77 Å, so it doesn't simply lie on the face as that was cut. N* moves an atom of the slab by 0.78 Å, so it doesn't simply lie on the face as that was cut.", "rev-vdW-DF2": 0.18, "r²SCAN+rVV10": 0.2, "optB88-vdW": 0.18, "RPBE": 0.25}, {"member": "Ni(111)", "rev-vdW-DF2": 0.29, "r²SCAN+rVV10": 0.36, "optB88-vdW": 0.32, "RPBE": 0.35}, {"member": "NiAl(100)", "rev-vdW-DF2": -0.27, "r²SCAN+rVV10": -0.38, "optB88-vdW": -0.27, "RPBE": -0.13}, {"member": "NiAl(110)", "rev-vdW-DF2": 0.43, "r²SCAN+rVV10": 0.34, "optB88-vdW": 0.49, "RPBE": 0.57}, {"member": "NiSi(010)", "rev-vdW-DF2": 0.16, "r²SCAN+rVV10": 0.1, "optB88-vdW": 0.13, "RPBE": 0.25}, {"member": "NiSi(111)", "rev-vdW-DF2": 0.17, "r²SCAN+rVV10": 0.15, "optB88-vdW": 0.12, "RPBE": 0.19}, {"member": "NiSi₂(111)", "rev-vdW-DF2": 0.71, "r²SCAN+rVV10": 0.76, "optB88-vdW": 0.61, "RPBE": 0.66}, {"member": "Ni₂Al₃(10-11)", "rev-vdW-DF2": -0.43, "r²SCAN+rVV10": -0.55, "optB88-vdW": -0.52, "RPBE": -0.38}, {"member": "Pt(111)", "rev-vdW-DF2": 0.35, "r²SCAN+rVV10": 0.29, "optB88-vdW": 0.41, "RPBE": 0.37}, {"member": "PtSi(011)", "note": "NH* moves an atom of the slab by 1.4 Å, so it doesn't simply lie on the face as that was cut. N* moves an atom of the slab by 1.58 Å, so it doesn't simply lie on the face as that was cut.", "rev-vdW-DF2": 0.66, "r²SCAN+rVV10": 0.57, "optB88-vdW": 0.62, "RPBE": 0.6}, {"member": "Rh(100)", "rev-vdW-DF2": 0.2, "r²SCAN+rVV10": 0.18, "optB88-vdW": 0.23, "RPBE": 0.2}, {"member": "Rh(111)", "rev-vdW-DF2": 0.08, "r²SCAN+rVV10": -0.01, "optB88-vdW": 0.15, "RPBE": 0.13}, {"member": "Rh(211)", "rev-vdW-DF2": -0.13, "r²SCAN+rVV10": -0.22, "optB88-vdW": -0.1, "RPBE": -0.1}, {"member": "RhAl(110)", "rev-vdW-DF2": 0.63, "r²SCAN+rVV10": 0.62, "optB88-vdW": 0.65, "RPBE": 0.78}, {"member": "Ru(0001)", "rev-vdW-DF2": -0.18, "r²SCAN+rVV10": -0.25, "optB88-vdW": -0.13, "RPBE": -0.15}, {"member": "Ru(10-11)", "rev-vdW-DF2": -0.03, "r²SCAN+rVV10": -0.09, "optB88-vdW": 0.03, "RPBE": -0.01}, {"member": "Ru(10-15)", "rev-vdW-DF2": -0.24, "r²SCAN+rVV10": -0.35, "optB88-vdW": -0.27, "RPBE": -0.24}, {"member": "RuAl(100)", "rev-vdW-DF2": 0.28, "r²SCAN+rVV10": 0.5, "optB88-vdW": 0.21, "RPBE": 0.2}, {"member": "RuAl(110)", "rev-vdW-DF2": -0.15, "r²SCAN+rVV10": -0.24, "optB88-vdW": -0.08, "RPBE": -0.17}, {"member": "ScSi(010)", "rev-vdW-DF2": -0.03, "r²SCAN+rVV10": 0.01, "optB88-vdW": -0.11, "RPBE": 0.01}, {"member": "TaSi₂(10-12)", "note": "NH* moves an atom of the slab by 0.77 Å, so it doesn't simply lie on the face as that was cut. N* moves an atom of the slab by 0.77 Å, so it doesn't simply lie on the face as that was cut.", "rev-vdW-DF2": 0.22, "r²SCAN+rVV10": 0.23, "optB88-vdW": 0.22, "RPBE": 0.3}, {"member": "TiN(100)", "rev-vdW-DF2": 1.46, "r²SCAN+rVV10": 1.53, "optB88-vdW": 1.55, "RPBE": 1.73}, {"member": "TiSi(210)", "rev-vdW-DF2": 0.33, "r²SCAN+rVV10": 0.36, "optB88-vdW": 0.32, "RPBE": 0.41}, {"member": "Ti₅Si₃(0001)", "note": "NH* has no spin in r²SCAN+rVV10, which would make the slab a stronger magnet. Its energy includes rev-vdW-DF2's change with spin less the clean slab's, of -0.02 eV. NH* had the program's warning on its electronic state: unconfirmed state. H* has no spin in r²SCAN+rVV10, which would make the slab a stronger magnet. Its energy includes rev-vdW-DF2's change with spin less the clean slab's, of -0.03 eV. H* had the program's warning on its electronic state: changed order, unconfirmed state. N* has no spin in r²SCAN+rVV10, which would make the slab a stronger magnet. Its energy includes rev-vdW-DF2's change with spin less the clean slab's, of -0.01 eV. N* had the program's warning on its electronic state: unconfirmed state. N* has an atom of N sunk below the slab's outer ones, and lies 1.59 eV in rev-vdW-DF2 under its lowest pose without that. Sites under a face weren't sought, so another face's or fragment's may have been missed.", "rev-vdW-DF2": -2.8, "r²SCAN+rVV10": -2.84, "optB88-vdW": -2.83, "RPBE": -2.4}, {"member": "W(110)", "rev-vdW-DF2": -0.22, "r²SCAN+rVV10": -0.34, "optB88-vdW": -0.2, "RPBE": -0.24}, {"member": "ZrSi₂(021)", "rev-vdW-DF2": 0.07, "r²SCAN+rVV10": 0.04, "optB88-vdW": 0.06, "RPBE": 0.13}, {"member": "hexagonal MoSi₂(10-11)", "rev-vdW-DF2": 0.56, "r²SCAN+rVV10": 0.58, "optB88-vdW": 0.51, "RPBE": 0.58}, {"member": "tetragonal MoSi₂(110)", "rev-vdW-DF2": 0.14, "r²SCAN+rVV10": 0.12, "optB88-vdW": 0.1, "RPBE": 0.23}, {"member": "tetragonal MoSi₂(112)", "note": "N* moves distant atoms of the slab by up to 0.46 Å, so its energy may include a change of the face itself.", "rev-vdW-DF2": -0.03, "r²SCAN+rVV10": -0.06, "optB88-vdW": -0.09, "RPBE": -0.07}, {"member": "tetragonal WSi₂(112)", "rev-vdW-DF2": -0.13, "r²SCAN+rVV10": -0.16, "optB88-vdW": -0.17, "RPBE": -0.17}, {"member": "β-Mo₂N(001)", "rev-vdW-DF2": -0.07, "r²SCAN+rVV10": -0.04, "optB88-vdW": -0.01, "RPBE": 0.01}, {"member": "γ-TiAl(110)", "rev-vdW-DF2": -0.74, "r²SCAN+rVV10": -0.8, "optB88-vdW": -0.78, "RPBE": -0.61}, {"member": "δ-Ni₂Si(100)", "rev-vdW-DF2": 0.55, "r²SCAN+rVV10": 0.51, "optB88-vdW": 0.64, "RPBE": 0.67}, {"member": "ε-TaN(10-11)", "rev-vdW-DF2": -0.04, "r²SCAN+rVV10": -0.03, "optB88-vdW": -0.07, "RPBE": -0.02}, {"member": "η₂-CuAl(001)", "rev-vdW-DF2": 0.52, "r²SCAN+rVV10": 0.41, "optB88-vdW": 0.48, "RPBE": 0.62}, {"member": "θ-CuAl₂(001)", "rev-vdW-DF2": 0.58, "r²SCAN+rVV10": 0.74, "optB88-vdW": 0.46, "RPBE": 0.58}, {"member": "θ-CuAl₂(101)", "note": "N* moves an atom of the slab by 0.82 Å, so it doesn't simply lie on the face as that was cut.", "rev-vdW-DF2": -0.01, "r²SCAN+rVV10": -0.05, "optB88-vdW": -0.08, "RPBE": 0.26}], "agreement": {"margin": 0.05, "all methods but RPBE": {"on_each_member's_sign": {"agree": 55, "disagree": 0, "too_close_to_tell": 9}, "on_each_pair's_order": {"agree": 1706, "disagree": 60, "too_close_to_tell": 250}}, "all methods": {"on_each_member's_sign": {"agree": 53, "disagree": 1, "too_close_to_tell": 10}, "on_each_pair's_order": {"agree": 1653, "disagree": 89, "too_close_to_tell": 274}}, "r²SCAN+rVV10 against rev-vdW-DF2": {"on_each_member's_sign": {"agree": 55, "disagree": 0, "too_close_to_tell": 9}, "on_each_pair's_order": {"agree": 1774, "disagree": 30, "too_close_to_tell": 212}, "mean_difference": -0.017, "mean_absolute_difference_as_percent_of_the_mean_size": 17.8, "mean_absolute_difference_in_changes_between_members_as_percent_of_their_mean_size": 18.0}, "optB88-vdW against rev-vdW-DF2": {"on_each_member's_sign": {"agree": 57, "disagree": 0, "too_close_to_tell": 7}, "on_each_pair's_order": {"agree": 1793, "disagree": 1, "too_close_to_tell": 222}, "mean_difference": -0.00859, "mean_absolute_difference_as_percent_of_the_mean_size": 10.1, "mean_absolute_difference_in_changes_between_members_as_percent_of_their_mean_size": 10.4}, "RPBE against rev-vdW-DF2": {"on_each_member's_sign": {"agree": 55, "disagree": 0, "too_close_to_tell": 9}, "on_each_pair's_order": {"agree": 1768, "disagree": 14, "too_close_to_tell": 234}, "mean_difference": 0.0625, "mean_absolute_difference_as_percent_of_the_mean_size": 18.5, "mean_absolute_difference_in_changes_between_members_as_percent_of_their_mean_size": 16.5}}}, {"quantity": "the barrier, as the rise from the reactants to the highest of them, the top and the products, in eV", "methods_and_checks": ["Plane-wave PAW DFT. rev-vdW-DF2 made the structures and vibrations, from starts that learned potentials proposed, and r²SCAN+rVV10, optB88-vdW and RPBE are single points on those structures. optB88-vdW is close kin to rev-vdW-DF2, so their agreement shows little, and RPBE has no dispersion, so it binds large fragments too weakly. A star marks what is adsorbed. Each fragment is alone in its cell on a clean face, where a film that grows is crowded and rough. Energies are electronic, with no zero-point energy unless they say so. Against 15 barriers of small molecules on Ru, Rh, Ir and NiAl, derived from measurements (three are those of functionals that match molecular beams, one of them RPBE), the mean absolute error was 0.41 eV (46% of the mean size) in rev-vdW-DF2, 0.50 (55%) in r²SCAN+rVV10, 0.35 (39%) in optB88-vdW and 0.16 (18%) in RPBE. On average rev-vdW-DF2 put the 7 from the gas 0.56 eV (77%) too low, the 5 splittings on the surface 0.29 eV (31%) too low and the 3 recombinations 0.28 eV (22%) too high. In rev-vdW-DF2, 29 differences between them of over 0.2 eV (0.87 on average) were 58% off, and 86% had the right sign. So rev-vdW-DF2 missed our pass mark (0.2 eV and 25%, with differences under 50% off and 85% right in sign). RPBE met it. Trends between faces are barely tested. No measured case had a halogen, a precursor or a large ligand, or was on Mo or a silicide."], "members": [{"member": "Al₃Sc(111)", "rev-vdW-DF2": 1.71, "r²SCAN+rVV10": 1.87, "optB88-vdW": 1.71, "RPBE": 1.78}, {"member": "Al₃Ta(110)", "rev-vdW-DF2": 1.68, "r²SCAN+rVV10": 1.82, "optB88-vdW": 1.71, "RPBE": 1.71}, {"member": "Al₃Ti(110)", "rev-vdW-DF2": 1.3, "r²SCAN+rVV10": 1.42, "optB88-vdW": 1.33, "RPBE": 1.39}, {"member": "C49-TiSi₂(021)", "rev-vdW-DF2": 1.33, "r²SCAN+rVV10": 1.42, "optB88-vdW": 1.36, "RPBE": 1.36}, {"member": "C54-TiSi₂(111)", "rev-vdW-DF2": 1.15, "r²SCAN+rVV10": 1.33, "optB88-vdW": 1.21, "RPBE": 1.27}, {"member": "C54-TiSi₂(131)", "rev-vdW-DF2": 1.63, "r²SCAN+rVV10": 1.74, "optB88-vdW": 1.64, "RPBE": 1.69}, {"member": "Co(0001)", "rev-vdW-DF2": 1.19, "r²SCAN+rVV10": 1.5, "optB88-vdW": 1.23, "RPBE": 1.3}, {"member": "CoAl(110)", "rev-vdW-DF2": 1.39, "r²SCAN+rVV10": 1.47, "optB88-vdW": 1.43, "RPBE": 1.42}, {"member": "CoSi(100)", "note": "N* has a moment, but r²SCAN+rVV10 would make the whole slab a magnet. So that method ran without spin, and its energy includes rev-vdW-DF2's change with spin, of -0.01 eV.", "rev-vdW-DF2": 1.41, "r²SCAN+rVV10": 1.45, "optB88-vdW": 1.44, "RPBE": 1.49}, {"member": "CoSi₂(110)", "rev-vdW-DF2": 1.66, "r²SCAN+rVV10": 1.75, "optB88-vdW": 1.67, "RPBE": 1.73}, {"member": "CoSi₂(111)", "note": "N* moves an atom of the slab by 0.81 Å, so it doesn't simply lie on the face as that was cut.", "rev-vdW-DF2": 1.7, "r²SCAN+rVV10": 1.85, "optB88-vdW": 1.69, "RPBE": 1.69}, {"member": "CsCl-type RuSi(110)", "rev-vdW-DF2": 1.39, "r²SCAN+rVV10": 1.5, "optB88-vdW": 1.42, "RPBE": 1.42}, {"member": "Cu(111)", "rev-vdW-DF2": 2.1, "r²SCAN+rVV10": 2.16, "optB88-vdW": 2.15, "RPBE": 2.13}, {"member": "D0₂₃-ZrAl₃(110)", "rev-vdW-DF2": 1.4, "r²SCAN+rVV10": 1.55, "optB88-vdW": 1.43, "RPBE": 1.46}, {"member": "HfN(100)", "rev-vdW-DF2": 2.07, "r²SCAN+rVV10": 2.12, "optB88-vdW": 2.08, "RPBE": 2.3}, {"member": "HfSi(210)", "rev-vdW-DF2": 1.64, "r²SCAN+rVV10": 1.79, "optB88-vdW": 1.67, "RPBE": 1.68}, {"member": "Ir(100)", "rev-vdW-DF2": 1.15, "r²SCAN+rVV10": 1.22, "optB88-vdW": 1.16, "RPBE": 1.09}, {"member": "Ir(111)", "rev-vdW-DF2": 1.19, "r²SCAN+rVV10": 1.21, "optB88-vdW": 1.24, "RPBE": 1.2}, {"member": "Ir(211)", "rev-vdW-DF2": 1.17, "r²SCAN+rVV10": 1.15, "optB88-vdW": 1.23, "RPBE": 1.27}, {"member": "IrAl(110)", "rev-vdW-DF2": 1.52, "r²SCAN+rVV10": 1.59, "optB88-vdW": 1.55, "RPBE": 1.56}, {"member": "IrSi(011)", "rev-vdW-DF2": 1.49, "r²SCAN+rVV10": 1.61, "optB88-vdW": 1.54, "RPBE": 1.58}, {"member": "MnP-type RhSi(011)", "rev-vdW-DF2": 1.62, "r²SCAN+rVV10": 1.73, "optB88-vdW": 1.68, "RPBE": 1.73}, {"member": "Mo(110)", "rev-vdW-DF2": 1.16, "r²SCAN+rVV10": 1.21, "optB88-vdW": 1.22, "RPBE": 1.19}, {"member": "Mo(111)", "rev-vdW-DF2": 0.77, "r²SCAN+rVV10": 0.8, "optB88-vdW": 0.84, "RPBE": 0.75}, {"member": "Mo(321)", "rev-vdW-DF2": 0.97, "r²SCAN+rVV10": 1.05, "optB88-vdW": 1.03, "RPBE": 1.04}, {"member": "Mo₃Si(110)", "rev-vdW-DF2": 1.43, "r²SCAN+rVV10": 1.51, "optB88-vdW": 1.47, "RPBE": 1.43}, {"member": "Mo₅Si₃(110)", "rev-vdW-DF2": 1.55, "r²SCAN+rVV10": 1.63, "optB88-vdW": 1.59, "RPBE": 1.55}, {"member": "NbSi₂(10-12)", "note": "NH* moves an atom of the slab by 0.77 Å, so it doesn't simply lie on the face as that was cut. N* moves an atom of the slab by 0.78 Å, so it doesn't simply lie on the face as that was cut.", "rev-vdW-DF2": 1.41, "r²SCAN+rVV10": 1.52, "optB88-vdW": 1.48, "RPBE": 1.42}, {"member": "Ni(111)", "rev-vdW-DF2": 1.37, "r²SCAN+rVV10": 1.47, "optB88-vdW": 1.43, "RPBE": 1.4}, {"member": "NiAl(100)", "rev-vdW-DF2": 1.59, "r²SCAN+rVV10": 1.67, "optB88-vdW": 1.66, "RPBE": 1.73}, {"member": "NiAl(110)", "rev-vdW-DF2": 1.75, "r²SCAN+rVV10": 1.78, "optB88-vdW": 1.82, "RPBE": 1.83}, {"member": "NiSi(010)", "rev-vdW-DF2": 1.35, "r²SCAN+rVV10": 1.48, "optB88-vdW": 1.39, "RPBE": 1.45}, {"member": "NiSi(111)", "rev-vdW-DF2": 1.48, "r²SCAN+rVV10": 1.58, "optB88-vdW": 1.47, "RPBE": 1.48}, {"member": "NiSi₂(111)", "rev-vdW-DF2": 1.23, "r²SCAN+rVV10": 1.31, "optB88-vdW": 1.23, "RPBE": 1.22}, {"member": "Ni₂Al₃(10-11)", "rev-vdW-DF2": 1.4, "r²SCAN+rVV10": 1.52, "optB88-vdW": 1.39, "RPBE": 1.43}, {"member": "Pt(111)", "rev-vdW-DF2": 1.31, "r²SCAN+rVV10": 1.35, "optB88-vdW": 1.35, "RPBE": 1.31}, {"member": "PtSi(011)", "note": "NH* moves an atom of the slab by 1.4 Å, so it doesn't simply lie on the face as that was cut. N* moves an atom of the slab by 1.58 Å, so it doesn't simply lie on the face as that was cut. The top moves an atom of the slab by 1.07 Å, so it doesn't simply lie on the face as that was cut.", "rev-vdW-DF2": 1.82, "r²SCAN+rVV10": 2.02, "optB88-vdW": 1.87, "RPBE": 1.99}, {"member": "Rh(100)", "rev-vdW-DF2": 1.38, "r²SCAN+rVV10": 1.46, "optB88-vdW": 1.43, "RPBE": 1.39}, {"member": "Rh(111)", "rev-vdW-DF2": 1.17, "r²SCAN+rVV10": 1.18, "optB88-vdW": 1.23, "RPBE": 1.2}, {"member": "Rh(211)", "rev-vdW-DF2": 1.06, "r²SCAN+rVV10": 1.08, "optB88-vdW": 1.11, "RPBE": 1.09}, {"member": "RhAl(110)", "rev-vdW-DF2": 1.72, "r²SCAN+rVV10": 1.83, "optB88-vdW": 1.75, "RPBE": 1.81}, {"member": "Ru(0001)", "rev-vdW-DF2": 1.07, "r²SCAN+rVV10": 1.1, "optB88-vdW": 1.12, "RPBE": 1.09}, {"member": "Ru(10-11)", "rev-vdW-DF2": 1.23, "r²SCAN+rVV10": 1.28, "optB88-vdW": 1.25, "RPBE": 1.16}, {"member": "Ru(10-15)", "rev-vdW-DF2": 1.06, "r²SCAN+rVV10": 1.07, "optB88-vdW": 1.06, "RPBE": 1.09}, {"member": "RuAl(100)", "rev-vdW-DF2": 1.58, "r²SCAN+rVV10": 1.54, "optB88-vdW": 1.64, "RPBE": 1.72}, {"member": "RuAl(110)", "rev-vdW-DF2": 1.23, "r²SCAN+rVV10": 1.31, "optB88-vdW": 1.29, "RPBE": 1.24}, {"member": "ScSi(010)", "rev-vdW-DF2": 1.32, "r²SCAN+rVV10": 1.42, "optB88-vdW": 1.29, "RPBE": 1.36}, {"member": "TaSi₂(10-12)", "note": "NH* moves an atom of the slab by 0.77 Å, so it doesn't simply lie on the face as that was cut. N* moves an atom of the slab by 0.77 Å, so it doesn't simply lie on the face as that was cut.", "rev-vdW-DF2": 1.46, "r²SCAN+rVV10": 1.57, "optB88-vdW": 1.51, "RPBE": 1.52}, {"member": "TiN(100)", "rev-vdW-DF2": 2.23, "r²SCAN+rVV10": 2.49, "optB88-vdW": 2.46, "RPBE": 2.58}, {"member": "TiSi(210)", "rev-vdW-DF2": 1.5, "r²SCAN+rVV10": 1.65, "optB88-vdW": 1.54, "RPBE": 1.56}, {"member": "Ti₅Si₃(0001)", "note": "NH* has no spin in r²SCAN+rVV10, which would make the slab a stronger magnet. Its energy includes rev-vdW-DF2's change with spin less the clean slab's, of -0.02 eV. NH* had the program's warning on its electronic state: unconfirmed state. H* has no spin in r²SCAN+rVV10, which would make the slab a stronger magnet. Its energy includes rev-vdW-DF2's change with spin less the clean slab's, of -0.03 eV. H* had the program's warning on its electronic state: changed order, unconfirmed state. N* has no spin in r²SCAN+rVV10, which would make the slab a stronger magnet. Its energy includes rev-vdW-DF2's change with spin less the clean slab's, of -0.01 eV. N* had the program's warning on its electronic state: unconfirmed state. N* has an atom of N sunk below the slab's outer ones, and lies 1.59 eV in rev-vdW-DF2 under its lowest pose without that. Sites under a face weren't sought, so another face's or fragment's may have been missed. The top has no spin in r²SCAN+rVV10, which would make the slab a stronger magnet. Its energy includes rev-vdW-DF2's change with spin less the clean slab's, of -0.02 eV. The top had the program's warning on its electronic state: unconfirmed state.", "rev-vdW-DF2": 0.95, "r²SCAN+rVV10": 1.02, "optB88-vdW": 1.01, "RPBE": 1.04}, {"member": "W(110)", "rev-vdW-DF2": 1.24, "r²SCAN+rVV10": 1.28, "optB88-vdW": 1.29, "RPBE": 1.24}, {"member": "ZrSi₂(021)", "rev-vdW-DF2": 1.42, "r²SCAN+rVV10": 1.53, "optB88-vdW": 1.45, "RPBE": 1.43}, {"member": "hexagonal MoSi₂(10-11)", "rev-vdW-DF2": 1.39, "r²SCAN+rVV10": 1.52, "optB88-vdW": 1.42, "RPBE": 1.41}, {"member": "tetragonal MoSi₂(110)", "rev-vdW-DF2": 1.36, "r²SCAN+rVV10": 1.44, "optB88-vdW": 1.37, "RPBE": 1.44}, {"member": "tetragonal MoSi₂(112)", "note": "N* moves distant atoms of the slab by up to 0.46 Å, so its energy may include a change of the face itself.", "rev-vdW-DF2": 1.28, "r²SCAN+rVV10": 1.37, "optB88-vdW": 1.31, "RPBE": 1.28}, {"member": "tetragonal WSi₂(112)", "note": "The top moves distant atoms of the slab by up to 0.44 Å, so its energy may include a change of the face itself.", "rev-vdW-DF2": 1.28, "r²SCAN+rVV10": 1.35, "optB88-vdW": 1.31, "RPBE": 1.27}, {"member": "β-Mo₂N(001)", "rev-vdW-DF2": 1.09, "r²SCAN+rVV10": 1.09, "optB88-vdW": 1.12, "RPBE": 1.11}, {"member": "γ-TiAl(110)", "rev-vdW-DF2": 0.95, "r²SCAN+rVV10": 1.03, "optB88-vdW": 0.96, "RPBE": 0.98}, {"member": "δ-Ni₂Si(100)", "rev-vdW-DF2": 1.45, "r²SCAN+rVV10": 1.49, "optB88-vdW": 1.53, "RPBE": 1.63}, {"member": "ε-TaN(10-11)", "rev-vdW-DF2": 1.58, "r²SCAN+rVV10": 1.64, "optB88-vdW": 1.62, "RPBE": 1.62}, {"member": "η₂-CuAl(001)", "rev-vdW-DF2": 1.72, "r²SCAN+rVV10": 1.8, "optB88-vdW": 1.77, "RPBE": 1.89}, {"member": "θ-CuAl₂(001)", "rev-vdW-DF2": 1.78, "r²SCAN+rVV10": 2.03, "optB88-vdW": 1.76, "RPBE": 1.79}, {"member": "θ-CuAl₂(101)", "note": "N* moves an atom of the slab by 0.82 Å, so it doesn't simply lie on the face as that was cut.", "rev-vdW-DF2": 1.3, "r²SCAN+rVV10": 1.45, "optB88-vdW": 1.3, "RPBE": 1.48}], "agreement": {"margin": 0.05, "all methods but RPBE": {"on_each_member's_sign": {"agree": 64, "disagree": 0}, "on_each_pair's_order": {"agree": 1643, "disagree": 19, "too_close_to_tell": 354}}, "all methods": {"on_each_member's_sign": {"agree": 64, "disagree": 0}, "on_each_pair's_order": {"agree": 1602, "disagree": 43, "too_close_to_tell": 371}}, "r²SCAN+rVV10 against rev-vdW-DF2": {"on_each_member's_sign": {"agree": 64, "disagree": 0}, "on_each_pair's_order": {"agree": 1692, "disagree": 9, "too_close_to_tell": 315}, "mean_difference": 0.092, "mean_absolute_difference_as_percent_of_the_mean_size": 6.7, "mean_absolute_difference_in_changes_between_members_as_percent_of_their_mean_size": 21.6}, "optB88-vdW against rev-vdW-DF2": {"on_each_member's_sign": {"agree": 64, "disagree": 0}, "on_each_pair's_order": {"agree": 1734, "disagree": 0, "too_close_to_tell": 282}, "mean_difference": 0.038, "mean_absolute_difference_as_percent_of_the_mean_size": 2.9, "mean_absolute_difference_in_changes_between_members_as_percent_of_their_mean_size": 10.6}, "RPBE against rev-vdW-DF2": {"on_each_member's_sign": {"agree": 64, "disagree": 0}, "on_each_pair's_order": {"agree": 1692, "disagree": 11, "too_close_to_tell": 313}, "mean_difference": 0.0564, "mean_absolute_difference_as_percent_of_the_mean_size": 4.4, "mean_absolute_difference_in_changes_between_members_as_percent_of_their_mean_size": 22.9}}}]}